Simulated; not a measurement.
{"formula": "LiRhPtSi", "space_group": "F-43m", "property": "relaxed structure and formation energy", "method": {"name": "r²SCAN", "program": "our DFT code", "known_error": "On alloys and other crystals with few anions or none in our tests, it missed measured formation enthalpies by 0.05 eV per atom and volumes by 1.5% on average. Its competing phases and elements may have used any of our builds. Put on one zero, their energies agreed within 0.13 meV per atom in nine of ten, but about one magnetic run in fifty ended in another state."}, "notes": ["A learned potential took the relaxation's first steps, and DFT finished it. No distortion of lower symmetry was looked for, except any that an order of spins or orbitals brings, so the crystal may be unstable against one.", "The values with spin–orbit coupling rest on a further run, with no atom moved. All the others leave it out. In our tests on six compounds, our DFT code and VASP differed by 0.01 eV per atom on average in the coupling's effect on the formation energy.", "The hull is built from a list of measured and predicted phases of these elements, in the same method. Most of those were relaxed by a learned potential and then loosely by DFT, which in a few left the potential's cell as it was.", "In our tests the cohesive energies of 22 transition metals missed by 0.4 eV per atom on average, and a compound carries its elements' errors in proportion.", "The states at the Fermi level are averaged over about 0.1 eV.", "The formation energy is relative to bcc Li, fcc Rh, fcc Pt and diamond Si.", "Our list of phases has no other structure of this formula, so none was compared."], "structure": {"cell": {"a": 5.812}, "sites": [["Li", "4a", 0, 0, 0], ["Rh", "4c", 0.25, 0.25, 0.25], ["Pt", "4d", 0.75, 0.75, 0.75], ["Si", "4b", 0.5, 0.5, 0.5]], "relaxed_in": "r²SCAN", "before_relaxation": {"source": "a calculated one from the Open Quantum Materials Database", "space_group": "F-43m", "cell": {"a": 5.86}, "sites": [["Li", "4a", 0, 0, 0], ["Rh", "4c", 0.25, 0.25, 0.25], ["Pt", "4d", 0.75, 0.75, 0.75], ["Si", "4b", 0.5, 0.5, 0.5]]}}, "values": {"formation_energy_eV_per_atom": -0.857, "energy_above_hull_meV_per_atom": 0, "cohesive_energy_eV_per_atom": 5.2, "band_gap_eV": 0.0, "states_at_fermi_level_per_eV_per_atom": 0.34, "unenhanced_sommerfeld_coefficient_mJ_per_K2_per_mol_of_atoms": 0.8, "density_g_per_cm3": 11.27, "volume_Å3_per_atom": 12.27, "magnetic_order": "none", "formation_energy_with_spin_orbit_eV_per_atom": -0.844, "band_gap_with_spin_orbit_eV": 0.0, "states_at_fermi_level_with_spin_orbit_per_eV_per_atom": 0.31, "dimensions_of_bonding": 3, "is_polar": false, "nearest_neighbours_Å": {"Li–Pt": 2.52, "Li–Rh": 2.52, "Rh–Si": 2.52}, "neighbours": {"Li": "4 Rh at 2.52 Å, 4 Pt at 2.52 Å and 6 Si at 2.91 Å", "Rh": "4 Si at 2.52 Å, 4 Li at 2.52 Å and 6 Pt at 2.91 Å", "Pt": "4 Li at 2.52 Å, 4 Si at 2.52 Å and 6 Rh at 2.91 Å", "Si": "4 Rh at 2.52 Å, 4 Pt at 2.52 Å and 6 Li at 2.91 Å"}, "lowest_mixture_of_other_formulas": [{"formula": "LiRh2Si", "space_group": "Fm-3m", "share_of_atoms": 0.425, "formation_energy_eV_per_atom": -0.879, "structure_is_from": "the Materials Project"}, {"formula": "Li3Pt4Si", "space_group": "I4/mmm", "share_of_atoms": 0.25, "formation_energy_eV_per_atom": -0.753, "structure_is_from": "Alexandria"}, {"formula": "Li4Pt7Si6", "space_group": "Im-3m", "share_of_atoms": 0.212, "formation_energy_eV_per_atom": -0.817, "structure_is_from": "Alexandria"}, {"formula": "RhPtSi", "space_group": "F-43m", "share_of_atoms": 0.113, "formation_energy_eV_per_atom": -0.866, "structure_is_from": "OQMD"}], "energy_above_that_mixture_meV_per_atom": -25}, "notes_on_the_results": {"notes": ["The relaxed crystal is itself among the listed phases, one from OQMD.", "No lower state came from starting with parallel spins."]}, "run_times": {"relaxation_and_ground_state": ["The learned potential PET-MAD, first guess at the structure, which DFT may not use (4 atoms): 15 s on 4 vCPUs (Intel Xeon).", "Our DFT code, r²SCAN single point, 4 runs (4 atoms): from 2 s (9×9×9 k-mesh, light settings) to 3 s (9×9×9 k-mesh, spin-polarised, light settings) on 4 vCPUs (AMD EPYC), summing to 11 s.", "Our DFT code, r²SCAN relaxation, 2 runs (4 atoms): 3 s (9×9×9 k-mesh, 3 steps) and 6 s (16×16×16 k-mesh, 4 steps) on 4 vCPUs (AMD EPYC).", "Our DFT code, r²SCAN single point with band energies (4 atoms, 1,024 k-points, bands at 145 k-points): 4 s on 4 vCPUs (AMD EPYC).", "Our DFT code, r²SCAN single point with density of states (4 atoms, 14×14×14 k-mesh): 5 s on 4 vCPUs (AMD EPYC).", "Our DFT code, r²SCAN+SOC single point with density of states (4 atoms, 14×14×14 k-mesh): 8 s on 16 vCPUs (Intel Xeon).", "Together these used 5.1 vCPU-minutes."]}}